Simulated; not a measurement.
{"formula": "MgTiO3", "space_group": "R-3", "property": "point defect", "of": {"defect": "Al on Mg's site"}, "method": {"name": "r²SCAN supercell at one k-point, searched from several starting structures in PBEsol, corrected for its size, and set against HSE06's band edges", "program": "VASP 6.6.1, with our DFT code for the band edges and the permittivity, and pydefect 0.10.1 for the correction", "known_error": "Twenty donors' levels were 0.15 eV from measured ones on average, but the seven deeper than 0.1 eV were 0.4 off and the worst 1.4; formation energies were 0.5 eV off for Schottky and Frenkel pairs, nearly all in halides, and a like calculation of neutral oxygen vacancies was 0.8 eV off."}, "notes": ["Charges from +1 to −1 were calculated, in a supercell of 80 atoms whose images lie 10.1 Å apart. There, at one mean-value k-point, away from Γ, VASP relaxed eight defect structures with PBEsol, and then, with r²SCAN, the best at each charge that the defect held. A relaxation stops, often at its first step in the second functional, once it is predicted to gain under 4 meV more in the first or 8 meV in the second, and that gain is counted. One that runs out of steps may have up to 50 meV left. The size correction (after Kumagai and Oba) uses a static permittivity of 12 to 21 by axis.", "Only the nearest neighbours are listed, so longer bonds may be left out. In such a compound of Ti, HSE06's gap may be too wide as well as too narrow, and the levels' depths err with it. The edges' error also passes into the formation energies of charged states, and of those with a shallow or localised carrier.", "The remaining notes are on the crystal's structure and ground state.", "In a wide-gap oxide of Ti, V, Nb, Ta, Mo or W, the gap in r²SCAN is typically 0 to 15% below the measured edge of absorption, by our tests."], "structure": {"cell": {"a": 5.054, "c": 13.879}, "sites": [["Mg", "6c", 0, 0, 0.1454], ["Ti", "6c", 0, 0, 0.356], ["O", "18f", 0.0177, 0.3717, 0.92]], "relaxed_in": "r²SCAN", "starting_structure": "a measured one from the Crystallography Open Database"}, "values": {"host_band_gap_eV": 5.31, "stable_charges": [1, 0], "further_charges_may_be_stable": true, "transition_levels": [{"charges": "+1/0", "above_valence_band_eV": 4.34, "below_conduction_band_eV": 0.97, "kind": "electron localised at the defect"}], "formation_energy_with_fermi_level_at_valence_band_top_eV": {"+1": -3.77, "0": 0.57}, "formation_energy_with_fermi_level_in_mid_gap_eV": -1.12, "growth_for_these_energies": {"favours_the_defect": "most", "chemical_potentials_from_elements_at_0_K_eV": {"Al": -1.85, "Mg": -1.82}, "in_equilibrium_with": ["solid Ti₂O₃ from the Materials Project", "solid MgAl₂O₄ from the Materials Project", "solid MgTi₅O₁₀ from the Materials Project"]}, "unpaired_electrons": {"+1": 0, "0": 1}, "capture_of_a_carrier": {"charge_before": 0, "captures": "hole", "zero_phonon_line_eV": 4.34, "relaxation_energy_eV": 0.9, "mean_phonon_energy_meV": 71, "huang_rhys_factor": 12.6, "classical_barrier_to_nonradiative_capture_eV": 3.29, "emission_peak_if_radiative_eV": 3.44, "emission_width_at_300_K_eV": 0.64}}, "ground_state": {"method": "r²SCAN", "program": "our DFT code", "energy_above_hull_meV_per_atom": 0, "magnetic_order": "none"}, "notes_on_the_results": {"notes": ["Aligned by the mean electrostatic potential, HSE06's valence-band top lies 0.72 eV below r²SCAN's, and its conduction-band bottom 0.56 eV above r²SCAN's, whose gap is 4.03 eV with the supercell's settings. Unless it is said below, a deep level stays put while those edges move, so its depth changes by that edge's shift.", "At the level (+1/0) the electron is localised on a single Ti (one with 6 O neighbours). Its energy is taken from the orbital that it fills, in the distorted cell with that orbital empty, since r²SCAN would spread it out, and moves with the conduction-band bottom from r²SCAN to HSE06. It isn't known whether the defect can turn negative, since no starting structure put a second electron into the first one's distortion.", "At a charge of +1, it has 6 O at 1.91 to 2.01 Å, where Mg had 6 O at 2.05 to 2.15 Å. At a charge of 0 the defect has the localised electron. 63% of its orbital is on one Ti, with 21% on another Ti nearby. The first Ti's 6 bonds to O, of 1.87 to 2.10 Å, change by between −0.03 and +0.14 Å.", "At a charge of 0 the defect can capture a hole from the valence-band top, which frees 4.34 eV. The atoms then move, by 1.6 amu^½ Å in mass-weighted distance, and give 0.90 eV to phonons, so the emission peaks at 3.44 eV. Of that relaxation, 0.30 eV is the correction for the cell's size, mostly for the ions' polarisation beyond it. The motion and its forces are only those within the cell. By the forces that set off that motion, the phonons' mean energy is 71 meV, and so the Huang–Rhys factor is 13. That makes the band 0.60 eV wide at half its height in the cold, and 0.64 eV at 300 K. The two states' parabolas cross 3.3 eV up, which is the classical barrier to capture without light. Any error in HSE06's gap passes into these energies. Stiff modes rule the phonons' mean energy, so the Huang–Rhys factor is a lower bound. The hole is taken from its band's edge, though by this method it first traps itself in this crystal, by 0.70 eV, which would lower the zero-phonon line by as much. In our tests in GaN, this method's emission peaks were 0.15 to 0.9 eV too low.", "By this method an electron also traps itself in the perfect crystal, by 0.71 eV, so no more than the rest of its depth binds it to the defect.", "O₂ is taken as no richer than at 1000 K and 1 bar, and all else is at 0 K. With the Fermi level less than 3.77 eV above the valence-band top its energy is below zero, so it would form until it had pushed the Fermi level back."]}, "run_times": {"this_property": ["Our DFT code, r²SCAN single point (10 atoms, 98 k-points): 4 s on 4 vCPUs (AMD EPYC).", "Our DFT code, HSE06 single point with band energies (10 atoms, 4×4×4 k-mesh, bands at 4 k-points): 26 s on 16 vCPUs (AMD EPYC).", "Our DFT code, r²SCAN single point with band energies (10 atoms, 6×6×6 k-mesh, bands at 4 k-points): 7 s on 4 vCPUs (AMD EPYC).", "Our DFT code, r²SCAN DFPT Γ-point phonons, permittivity and Born charges with their ground state (10 atoms, 98 k-points, 98-point k-mesh for the density and further k-points of its own for the field's response): 7 s on 16 vCPUs (AMD EPYC).", "pydefect, finite-size charge corrections, 14 runs: 2 to 3 s each on 4 vCPUs, summing to 34 s.", "Its runs, timed or not, include those on the perfect crystal, and any on an element, but not those behind its hull of competing phases."]}}